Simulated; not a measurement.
{"formula": "Sc2FeCo2", "space_group": "Immm", "property": "magnetic moments under pressure", "method": {"name": "r²SCAN, from cells of slightly less and more volume with the shape and atoms relaxed, at 0 K", "program": "dft", "known_error": "In our tests of r²SCAN on three strongly magnetic metals, the net moment's fall with pressure was within 12% of the measured one in two of them, but three times too small in YFe₂, and in 29 crystals whose d ln m/d ln V was 1 or more, another meta-GGA found no magnetic order in half, and typically differed by a factor of two in the rest."}, "notes": ["The remaining notes are on the crystal's structure and ground state.", "r²SCAN puts the magnetic metals Cr, Fe and Co too low in energy beside many of their compounds, so one that has been made can seem unstable, most of all where that element is among its competing phases.", "r²SCAN can give a metal moments that are too large, or that the real one lacks, and can choose the wrong order."], "values": {"log_moment_slope_with_log_volume": 1.17, "hydrostatic_bulk_modulus_GPa": 114}, "structure": {"cell": {"a": 3.876, "b": 5.043, "c": 7.916}, "sites": [["Sc", "4i", 0, 0, 0.2959], ["Fe", "2b", 0, 0.5, 0.5], ["Co", "4g", 0, 0.2726, 0]], "relaxed_in": "r²SCAN", "starting_structure": "a calculated one from the Alexandria database"}, "ground_state": {"method": "r²SCAN", "program": "dft", "energy_above_hull_meV_per_atom": 94, "magnetic_order": "antiferromagnetic"}, "notes_on_the_results": {"notes": ["With 2% less and more volume (steps of 0.02 in ln V), and the shape and atoms relaxed, in the same magnetic order, the pressure changes by +2.38 and −2.18 GPa, which is a bulk modulus of 114 GPa. Each 1% of volume changes a by 0.34%, b by 0.25% and c by 0.42%.", "The integral of the spin density's size, which is 1.35 μB per atom, changes by −2.35% when squeezed and by +2.33% when stretched, so d ln m/d ln V is 1.17."]}, "run_times": {"this_property": ["r²SCAN relaxation in a fixed cell, 6 runs (10 atoms, 600 k-points, spin-polarised): from 22 s (3 steps) to 83 s (4 steps) on 16 vCPUs, summing to 3.8 min."]}}